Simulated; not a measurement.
{"series": "A molecule breaks one of a surface atom's bonds (the etchant: Cl₂; the proton's relay: none; the atom's end groups: Br; the atom's bonds to the solid: 3; the kind of bond: one to the solid)", "what_changes": "the surface and its site", "about": "These values are gathered from the members' own records, and the series may have further members that aren't given here. A pair of members is compared in the methods that have both. The methods disagree on it if two put it in opposite orders, each by more than any stated margin, and it's otherwise too close to tell if one is within that margin. Signs are counted likewise. A percentage is null where the mean size is within the margin. Agreement between methods doesn't show that they're right.", "quantities": [{"quantity": "the adsorption energy, in eV", "methods_and_checks": [{"for": ["Ge(100)-(2×1), with one Br on each dimer atom; site 1; (*Ge)₂(*GeBr)GeBr; bond to *GeBr (a dimer bond)"], "about": "Plane-wave PAW DFT on slabs in VASP 6.6.1, with no zero-point terms. A learned potential proposed the structures, r²SCAN+rVV10 converged them, and any other method is a single point on those. Where 17 saddles from the same search were set against experiments, mostly for small molecules on silicon and metals, r²SCAN+rVV10's energy from the gas was off by 0.38 eV on average (70% of their mean size), and too low in 16. Against seven measured activation energies of eliminations from silanes, halodisilanes and germanes in the gas, r²SCAN+rVV10 with zero-point terms was off by 0.18 eV on average (8%), and missed our mark on the changes between like reactions (0.28 eV off, or about 100% of their mean size). On those molecules ωB97M-V (7%) and CCSD(T) (5%) met our marks. The highest step of one atom's removal didn't predict the measured activation energies of eight whole etches of Si and SiO₂, and missed our mark. Three of those, all by halogens or their atoms, had a stage for which no path to a stable product was found, and the other five were off by 0.8 eV on average (about 80%). These checks, and any counts of repeated searches, are from calculations in our DFT code, another code. The quickest 26 of 28 steps that were searched afresh in both codes had the same sort of outcome, though in one a search found only a part of the path. Their r²SCAN+rVV10 barriers and other energies differed by a mean 0.018 eV (under 2%), and by at most 0.05 eV but for two reaction energies (0.13 and 0.28 eV), whose searches probably found different products. The other 2 weren't compared. RPBE has no dispersion term, so can put a state that dispersion binds, as it does a large adsorbed molecule, far too high. The methods' agreement is therefore also counted without it."}, {"for": ["Si(100)-(2×1), with one Br on each dimer atom; site 1; (*Si)₂(*SiBr)SiBr; bond to *SiBr (a dimer bond)"], "about": "Plane-wave PAW DFT on slabs in VASP 6.6.1, with no zero-point terms. A learned potential proposed the structures, r²SCAN+rVV10 converged them, and any other method is a single point on those. Where 17 saddles from the same search were set against experiments, mostly for small molecules on silicon and metals, r²SCAN+rVV10's energy from the gas was off by 0.38 eV on average (70% of their mean size), and too low in 16. Against seven measured activation energies of eliminations from silanes, halodisilanes and germanes in the gas, r²SCAN+rVV10 with zero-point terms was off by 0.18 eV on average (8%), and missed our mark on the changes between like reactions (0.28 eV off, or about 100% of their mean size). On those molecules ωB97M-V (7%) and CCSD(T) (5%) met our marks. The highest step of one atom's removal didn't predict the measured activation energies of eight whole etches of Si and SiO₂, and missed our mark. Three of those, all by halogens or their atoms, had a stage for which no path to a stable product was found, and the other five were off by 0.8 eV on average (about 80%). These checks, and any counts of repeated searches, are from calculations in our DFT code, another code. The quickest 26 of 28 steps that were searched afresh in both codes had the same sort of outcome, though in one a search found only a part of the path. Their r²SCAN+rVV10 barriers and other energies differed by a mean 0.018 eV (under 2%), and by at most 0.05 eV but for two reaction energies (0.13 and 0.28 eV), whose searches probably found different products. The other 2 weren't compared. RPBE has no dispersion term, so can put a state that dispersion binds, as it does a large adsorbed molecule, far too high. The methods' agreement is therefore also counted without it. A value “on a cluster” is a hybrid's on the slab, corrected to the named method on a cluster that is cut from it, and so isn't independent of that hybrid's."}], "members": [{"member": "Ge(100)-(2×1), with one Br on each dimer atom; site 1; (*Ge)₂(*GeBr)GeBr; bond to *GeBr (a dimer bond)", "note": "Its own record lists a doubt. A search for the etchant's first reaction there has a record of its own.", "r²SCAN+rVV10": -0.21, "HSE06-D3(BJ)": -0.22, "rev-vdW-DF2": -0.22, "RPBE": 0.11}, {"member": "Si(100)-(2×1), with one Br on each dimer atom; site 1; (*Si)₂(*SiBr)SiBr; bond to *SiBr (a dimer bond)", "note": "Its own record lists a doubt.", "r²SCAN+rVV10": -0.2, "HSE06-D3(BJ)": -0.21, "rev-vdW-DF2": -0.21, "RPBE": 0.11, "ωB97M-V on a cluster": -0.17}], "agreement": {"margin": 0.03, "all methods but RPBE and ωB97M-V on a cluster": {"on_each_member's_sign": {"agree": 2, "disagree": 0}, "on_each_pair's_order": {"agree": 0, "disagree": 0, "too_close_to_tell": 1}}, "all methods": {"on_each_member's_sign": {"agree": 0, "disagree": 2}, "on_each_pair's_order": {"agree": 0, "disagree": 0, "too_close_to_tell": 1}}, "HSE06-D3(BJ) against r²SCAN+rVV10": {"on_each_member's_sign": {"agree": 2, "disagree": 0}, "on_each_pair's_order": {"agree": 0, "disagree": 0, "too_close_to_tell": 1}, "mean_difference": -0.01, "mean_absolute_difference_as_percent_of_the_mean_size": 4.9, "mean_absolute_difference_in_changes_between_members_as_percent_of_their_mean_size": null}, "rev-vdW-DF2 against r²SCAN+rVV10": {"on_each_member's_sign": {"agree": 2, "disagree": 0}, "on_each_pair's_order": {"agree": 0, "disagree": 0, "too_close_to_tell": 1}, "mean_difference": -0.01, "mean_absolute_difference_as_percent_of_the_mean_size": 4.9, "mean_absolute_difference_in_changes_between_members_as_percent_of_their_mean_size": null}, "RPBE against r²SCAN+rVV10": {"on_each_member's_sign": {"agree": 0, "disagree": 2}, "on_each_pair's_order": {"agree": 0, "disagree": 0, "too_close_to_tell": 1}, "mean_difference": 0.315, "mean_absolute_difference_as_percent_of_the_mean_size": 153.7, "mean_absolute_difference_in_changes_between_members_as_percent_of_their_mean_size": null}}}, {"quantity": "the reaction energy, in eV", "methods_and_checks": [{"for": ["Ge(100)-(2×1), with one Br on each dimer atom; site 1; (*Ge)₂(*GeBr)GeBr; bond to *GeBr (a dimer bond)"], "about": "Plane-wave PAW DFT on slabs in VASP 6.6.1, with no zero-point terms. A learned potential proposed the structures, r²SCAN+rVV10 converged them, and any other method is a single point on those. Where 17 saddles from the same search were set against experiments, mostly for small molecules on silicon and metals, r²SCAN+rVV10's energy from the gas was off by 0.38 eV on average (70% of their mean size), and too low in 16. Against seven measured activation energies of eliminations from silanes, halodisilanes and germanes in the gas, r²SCAN+rVV10 with zero-point terms was off by 0.18 eV on average (8%), and missed our mark on the changes between like reactions (0.28 eV off, or about 100% of their mean size). On those molecules ωB97M-V (7%) and CCSD(T) (5%) met our marks. The highest step of one atom's removal didn't predict the measured activation energies of eight whole etches of Si and SiO₂, and missed our mark. Three of those, all by halogens or their atoms, had a stage for which no path to a stable product was found, and the other five were off by 0.8 eV on average (about 80%). These checks, and any counts of repeated searches, are from calculations in our DFT code, another code. The quickest 26 of 28 steps that were searched afresh in both codes had the same sort of outcome, though in one a search found only a part of the path. Their r²SCAN+rVV10 barriers and other energies differed by a mean 0.018 eV (under 2%), and by at most 0.05 eV but for two reaction energies (0.13 and 0.28 eV), whose searches probably found different products. The other 2 weren't compared. RPBE has no dispersion term, so can put a state that dispersion binds, as it does a large adsorbed molecule, far too high. The methods' agreement is therefore also counted without it."}, {"for": ["Si(100)-(2×1), with one Br on each dimer atom; site 1; (*Si)₂(*SiBr)SiBr; bond to *SiBr (a dimer bond)"], "about": "Plane-wave PAW DFT on slabs in VASP 6.6.1, with no zero-point terms. A learned potential proposed the structures, r²SCAN+rVV10 converged them, and any other method is a single point on those. Where 17 saddles from the same search were set against experiments, mostly for small molecules on silicon and metals, r²SCAN+rVV10's energy from the gas was off by 0.38 eV on average (70% of their mean size), and too low in 16. Against seven measured activation energies of eliminations from silanes, halodisilanes and germanes in the gas, r²SCAN+rVV10 with zero-point terms was off by 0.18 eV on average (8%), and missed our mark on the changes between like reactions (0.28 eV off, or about 100% of their mean size). On those molecules ωB97M-V (7%) and CCSD(T) (5%) met our marks. The highest step of one atom's removal didn't predict the measured activation energies of eight whole etches of Si and SiO₂, and missed our mark. Three of those, all by halogens or their atoms, had a stage for which no path to a stable product was found, and the other five were off by 0.8 eV on average (about 80%). These checks, and any counts of repeated searches, are from calculations in our DFT code, another code. The quickest 26 of 28 steps that were searched afresh in both codes had the same sort of outcome, though in one a search found only a part of the path. Their r²SCAN+rVV10 barriers and other energies differed by a mean 0.018 eV (under 2%), and by at most 0.05 eV but for two reaction energies (0.13 and 0.28 eV), whose searches probably found different products. The other 2 weren't compared. RPBE has no dispersion term, so can put a state that dispersion binds, as it does a large adsorbed molecule, far too high. The methods' agreement is therefore also counted without it. A value “on a cluster” is a hybrid's on the slab, corrected to the named method on a cluster that is cut from it, and so isn't independent of that hybrid's."}], "members": [{"member": "Ge(100)-(2×1), with one Br on each dimer atom; site 1; (*Ge)₂(*GeBr)GeBr; bond to *GeBr (a dimer bond)", "note": "Its own record lists a doubt. A search for the etchant's first reaction there has a record of its own. It's to the lowest product found. The first search's product gives -1.16 eV in r²SCAN+rVV10. In the lowest product one of the etchant's atoms bridges two others.", "r²SCAN+rVV10": -1.29, "HSE06-D3(BJ)": -1.2, "rev-vdW-DF2": -1.32, "RPBE": 0.16}, {"member": "Si(100)-(2×1), with one Br on each dimer atom; site 1; (*Si)₂(*SiBr)SiBr; bond to *SiBr (a dimer bond)", "note": "Its own record lists a doubt.", "r²SCAN+rVV10": -0.93, "HSE06-D3(BJ)": -0.94, "rev-vdW-DF2": -0.95, "RPBE": 0.66, "ωB97M-V on a cluster": -1.05}], "agreement": {"margin": 0.03, "all methods but RPBE and ωB97M-V on a cluster": {"on_each_member's_sign": {"agree": 2, "disagree": 0}, "on_each_pair's_order": {"agree": 1, "disagree": 0}}, "all methods": {"on_each_member's_sign": {"agree": 0, "disagree": 2}, "on_each_pair's_order": {"agree": 1, "disagree": 0}}, "HSE06-D3(BJ) against r²SCAN+rVV10": {"on_each_member's_sign": {"agree": 2, "disagree": 0}, "on_each_pair's_order": {"agree": 1, "disagree": 0}, "mean_difference": 0.04, "mean_absolute_difference_as_percent_of_the_mean_size": 4.5, "mean_absolute_difference_in_changes_between_members_as_percent_of_their_mean_size": 27.8}, "rev-vdW-DF2 against r²SCAN+rVV10": {"on_each_member's_sign": {"agree": 2, "disagree": 0}, "on_each_pair's_order": {"agree": 1, "disagree": 0}, "mean_difference": -0.025, "mean_absolute_difference_as_percent_of_the_mean_size": 2.3, "mean_absolute_difference_in_changes_between_members_as_percent_of_their_mean_size": 2.8}, "RPBE against r²SCAN+rVV10": {"on_each_member's_sign": {"agree": 0, "disagree": 2}, "on_each_pair's_order": {"agree": 1, "disagree": 0}, "mean_difference": 1.52, "mean_absolute_difference_as_percent_of_the_mean_size": 136.9, "mean_absolute_difference_in_changes_between_members_as_percent_of_their_mean_size": 38.9}}}]}